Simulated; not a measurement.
{"formula": "K2CaZrSe4", "space_group": "P2/m", "property": "spin–orbit splittings at the band edges", "method": {"name": "r²SCAN with spin–orbit coupling", "program": "dft", "known_error": "In our tests on 11 semiconductors with no atom heavier than tellurium, r²SCAN's split-off energies were typically 5% under the measured ones (in Carrier and Wei, arXiv:cond-mat/0403409), while its gaps are usually too narrow, and its spin splittings have had only one test against measurement (Sakano et al., arXiv:1205.3005)."}, "notes": ["The bands, and so the gap, were made self-consistent with spin–orbit coupling, with no atom moved.", "The crystal has an inversion, which with time reversal keeps every level twofold, so no band's spins are split."], "caution": "Some of these results are doubtful; see the notes after them.", "structure": {"cell": {"a": 7.179, "b": 4.081, "c": 7.855, "beta": 107.04}, "sites": [["K", "1a", 0, 0, 0], ["K", "1e", 0.5, 0.5, 0], ["Ca", "1f", 0, 0.5, 0.5], ["Zr", "1g", 0.5, 0, 0.5], ["Se", "2m", 0.2588, 0, 0.7048], ["Se", "2n", 0.2838, 0.5, 0.2986]], "relaxed_in": "r²SCAN+rVV10", "starting_structure": "a calculated one from the Alexandria database"}, "values": {"r²SCAN_gap_without_the_coupling_eV": 1.06, "r²SCAN_gap_with_the_coupling_eV": 1.0, "valence_top_at": "Γ", "conduction_bottom_at": "Γ", "valence_spin_splitting_meV": 0, "valence_spin_splitting_coefficient_α_eV_Å": 0, "conduction_spin_splitting_meV": 0, "conduction_spin_splitting_coefficient_α_eV_Å": 0}, "ground_state": {"method": "r²SCAN+rVV10", "program": "dft", "energy_above_hull_meV_per_atom": 22, "magnetic_order": "none"}, "notes_on_the_results": {"notes": ["Without the coupling, the valence edge at Γ has three levels within 529 meV. With it, the second pair of levels there lies 263 meV lower than the first, and the third 688 meV lower. The closest fit to one threefold level has a split-off energy of 384 meV. That doesn't count as a value, since levels so far apart may be unrelated, and fit by chance.", "Without the coupling, the conduction edge isn't a threefold level that lies clear of the other bands, so it gets no split-off energy.", "The remaining notes are on the crystal's structure and ground state.", "The crystal lies 22 meV per atom above another structure of this formula, one from our own calculations in space group C2/c.", "At its size, the gap in r²SCAN+rVV10 is typically 20 to 40% too narrow, by our tests, and can be under half the real one."]}, "run_times": {"this_property": ["r²SCAN single point, 2 runs (8 atoms): 9 s (48 k-points) and 27 s (168 k-points) on 4 vCPUs (Intel Xeon).", "r²SCAN single point with band energies, 2 runs (8 atoms, 48 k-points): 12 s (bands at 5 k-points) and 23 s (bands at 111 k-points) on 4 vCPUs (Intel Xeon).", "r²SCAN+SOC single point with band energies (8 atoms, 48 k-points, with a search for the band edges over many further k-points): 13 s on 16 vCPUs (Intel Xeon).", "Together these used 8.2 vCPU-minutes."]}}